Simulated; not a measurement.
{"formula": "Fe2PoCl8", "space_group": "C2/m", "property": "band gap", "method": {"name": "HSE06, without phonons or spin–orbit coupling, but for the values that name the coupling", "program": "dft", "known_error": "In our tests on 44 magnetic insulators of 3d metals, HSE06 missed the measured gap, mostly an edge of absorption, by 0.7 eV on average, and was usually too wide."}, "notes": ["Whether the gap is direct is judged in the zone of the magnetic cell, which is twice as large as the crystal's primitive cell and folds its bands.", "That is with the moments along c, and is only an estimate, since a magnet's band edges may be other states in the two methods.", "The remaining notes are on the crystal's structure and ground state.", "Nearly all the compounds of Po from which the hull is built are copies of like elements' compounds, so a missing competing phase is likelier than usual.", "r²SCAN+U+rVV10 can choose the wrong magnetic order, or give one to a crystal that really has none."], "caution": "The crystal's structure or ground state is in some doubt; see the notes after the results.", "values": {"band_gap_eV": 2.4, "gap_type": "indirect", "least_direct_gap_eV": 2.47, "band_gap_with_spin_orbit_eV": 1.5, "sizes_of_the_largest_moments_within_atomic_spheres_μB": {"Fe": 3.43}}, "structure": {"cell": {"a": 13.237, "b": 7.198, "c": 6.238, "beta": 91.51}, "sites": [["Fe", "4i", 0.1842, 0, 0.5892], ["Po", "2a", 0, 0, 0], ["Cl", "4i", 0.1748, 0, 0.2144], ["Cl", "4i", 0.34, 0, 0.7143], ["Cl", "8j", 0.0799, 0.2405, 0.7391]], "relaxed_in": "r²SCAN+U+rVV10 (U = 2.5 eV on Fe)", "starting_structure": "a guess, made by putting other elements into another crystal's structure, with its cell estimated from like compounds, by learned potentials and a fit to DFT's volumes"}, "ground_state": {"method": "r²SCAN+U+rVV10", "program": "dft", "energy_above_hull_meV_per_atom": 120, "band_gap_eV": 2.01, "band_gap_with_spin_orbit_eV": 1.11, "magnetic_order": "antiferromagnetic"}, "notes_on_the_results": {"notes": ["The gap with spin–orbit coupling is HSE06's, less the 0.90 eV that the coupling takes from the gap in r²SCAN+U+rVV10 on this structure.", "The remaining notes are on the crystal's structure and ground state.", "The crystal's relaxation moved far from the starting structure."]}, "run_times": {"this_property": ["HSE06 single point with band energies, 2 runs (22 atoms, 18 k-points, bands at 4 k-points, spin-polarised): 62 to 72 s each on 32 vCPUs (Intel Xeon).", "PBEsol+U single point, 2 runs (22 atoms, 9 k-points, spin-polarised): 28 to 62 s each on 4 vCPUs (Intel Xeon).", "PBEsol+U search for the lowest filling of the orbitals (22 atoms, 9 k-points, spin-polarised, light settings): 73 s on 4 vCPUs (Intel Xeon).", "Together these used 82 vCPU-minutes."]}}